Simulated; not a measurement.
{"formula": "Al2Se5", "space_group": "C2/m", "property": "one free layer's structure and bands, and the energy to peel it off the crystal", "method": {"name": "r²SCAN+rVV10, with HSE06 for the gap that is marked so", "program": "dft", "known_error": "In our tests its exfoliation energies lay within the wide scatter of measurements for three crystals and 35% under the one measurement for a fourth, the gaps of 11 monolayers were on average a fifth narrower than tunnelling spectra give on a substrate (which itself narrows them), and the ionisation energies of three dichalcogenides were within 0.15 eV of the usual values on a substrate, so that with the narrow gaps their affinities came out 0.4 to 0.6 eV too large, while wide-gap BN's ionisation energy was 1.5 eV too small. Those tests were all without HSE06."}, "notes": ["Here k is in the reciprocal vectors of the layer's cell.", "The layer's values leave out spin–orbit coupling.", "The shortest contact between the crystal's layers is Se–Se.", "The layer was relaxed with about 14 Å of vacuum between its images, keeping its symmetry, and wasn't tested for distortions or unstable vibrations. Its cell is converged to about 0.3% by its stress, with any steps made between relaxations in fixed cells.", "The space group and the ground state are the bulk crystal's, as are the sizes of the errors in the later notes, though their warnings about the method hold for the layer too.", "The remaining notes are on the crystal's structure and ground state.", "The gap in r²SCAN+rVV10 is typically 20 to 30% too narrow, by our tests."], "caution": "Some of these results are doubtful; see the notes after them.", "values": {"exfoliation_energy_meV_per_Å2": 16.2, "exfoliation_energy_meV_per_atom": 64, "exfoliation_energy_from_a_better_stacking_meV_per_Å2": 16.4, "layer_band_gap_eV": 1.82, "layer_gap_is_direct": false, "layer_least_direct_gap_eV": 1.92, "layer_valence_top_at": "k = (0, 0.5)", "layer_conduction_bottom_at": "Γ", "layer_band_gap_hse06_eV": 2.33, "layer_ionisation_energy_eV": 5.71, "layer_electron_affinity_eV": 3.89, "layer_magnetic_order": "none", "layer_thickness_between_outermost_nuclei_Å": 3.56, "layer_strain_when_freed_percent": {"least": -0.1, "greatest": 0.5}, "layer_spacing_in_the_crystal_Å": 6.32, "shortest_contact_between_layers_Å": 3.8}, "structure": {"free_layer": {"layer_group_in_its_standard_setting": "c2/m11", "cell": {"a": 3.774, "b": 7.589, "gamma": 104.4}, "columns": ["element", "x", "y", "height_Å"], "atoms": [["Al", 0.6894, 0.3788, -0.891], ["Al", 0.3106, 0.6212, 0.891], ["Se", 0.5426, 0.0851, -1.781], ["Se", 0.2846, 0.5692, -1.527], ["Se", 0.0, 0.0, 0.0], ["Se", 0.7154, 0.4308, 1.527], ["Se", 0.4574, 0.9149, 1.781]], "relaxed_in": "r²SCAN+rVV10"}, "bulk_crystal": {"cell": {"a": 12.763, "b": 3.777, "c": 9.018, "beta": 126.53}, "sites": [["Al", "4i", 0.3734, 0, 0.6049], ["Se", "2a", 0, 0, 0], ["Se", "4i", 0.1794, 0, 0.5996], ["Se", "4i", 0.4168, 0, 0.1169]], "relaxed_in": "r²SCAN+rVV10", "starting_structure": "a calculated one from the Alexandria database"}}, "ground_state": {"method": "r²SCAN+rVV10", "program": "dft", "energy_above_hull_meV_per_atom": 36, "magnetic_order": "none"}, "notes_on_the_results": {"notes": ["By an estimate from runs of rigid layers, the crystal would gain 0.2 meV/Å² by sliding its layers to another stacking.", "Where the edges lie is less sure than the gap, since other valleys may come close.", "In HSE06, by the DFT code, at the same positions and without spin–orbit coupling, the layer's gap is 2.33 eV, indirect by 0.18 eV. The crystal's gap in HSE06 is 2.06 eV."]}, "run_times": {"this_property": ["r²SCAN+rVV10 single point, 9 runs (7 atoms): from 7 s to 9 s (both of those: 90 k-points) on 4 vCPUs (AMD EPYC), summing to 72 s.", "r²SCAN+rVV10 relaxation in a fixed cell, 4 runs (7 atoms, 18 k-points, cell with vacuum): from 11 s (4 steps) to 14 s (5 steps) on 4 vCPUs (AMD EPYC), summing to 51 s.", "r²SCAN+rVV10 single point with band energies (7 atoms, 18 k-points, bands at 63 k-points, cell with vacuum): 10 s on 16 vCPUs (AMD EPYC).", "r²SCAN+rVV10 single point with band energies (7 atoms, 18 k-points, bands at 24 k-points, cell with vacuum): 12 s on 4 vCPUs (AMD EPYC).", "HSE06 single point with band energies, 2 runs (7 atoms): 21 s (72 k-points, bands at 6 k-points) and 24 s (20 k-points, bands at 4 k-points) on 16 vCPUs (AMD EPYC).", "Together these used 24 vCPU-minutes."]}}